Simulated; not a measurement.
{"formula": "Ca3Cu3(AsO4)4", "space_group": "P2_1/c", "property": "magnetic ground state among collinear orders", "method": {"name": "r²SCAN+U (U = 3 eV on Cu)", "program": "dft", "known_error": "It can choose the wrong order, or give one to a crystal that really has none, and on three antiferromagnets of divalent Cu in our tests, r²SCAN with a U made the strongest coupling 1.3 to 1.9 times the measured one. Its competing phases and elements may have used one too. Put on one zero, their energies agreed within 0.13 meV per atom in nine of ten, but about one magnetic run in fifty ended in another state."}, "notes": ["The moments are spins alone, and a site's is that within a sphere whose radius is about 0.4 of its atom's shortest bond.", "A label such as Cu1 counts that element's sites, in the structure's order.", "In our tests on ten oxides and oxychlorides of divalent Cu, the gap in r²SCAN with a U missed measured ones by 0.4 eV on average, and was from 1.0 too narrow to 0.4 too wide."], "caution": "Some of these results are doubtful; see the notes after them.", "values": {"magnetic_order": "ferrimagnetic", "kind_of_order_is_decided_in_this_method": false, "net_moment_μB_per_formula_unit": 1.0, "magnetisation_T": 0.034, "site_moments_μB": {"Cu1": -0.71, "Cu2": 0.73, "O3": 0.04, "O4": 0.06, "O5": 0.05, "O8": -0.06}, "list_of_orders": [{"order": "the ground state's order (spins opposed in all of the Cu1–Cu2 pairs at 3.48 Å, all at 3.65 Å, none of the Cu2–Cu2 pairs at 4.97 Å and none at 6.61 Å)", "energy_meV_per_magnetic_atom": -9.3}, {"order": "spins opposed in all of the Cu1–Cu2 pairs at 3.48 Å, all at 3.65 Å, none of the Cu2–Cu2 pairs at 4.97 Å and all at 6.61 Å", "energy_meV_per_magnetic_atom": -9.3}, {"order": "spins opposed in all of the Cu1–Cu2 pairs at 3.48 Å, all at 3.65 Å, all of the Cu2–Cu2 pairs at 4.97 Å and all at 6.61 Å", "energy_meV_per_magnetic_atom": -9.3}, {"order": "parallel spins", "energy_meV_per_magnetic_atom": 0}]}, "structure": {"cell": {"a": 9.116, "b": 5.051, "c": 16.802, "beta": 117.09}, "sites": [["Ca", "2a", 0, 0, 0], ["Ca", "4e", 0.3061, 0.0356, 0.2683], ["Cu", "2d", 0.5, 0, 0.5], ["Cu", "4e", 0.2048, 0.5234, 0.3807], ["As", "4e", 0.0375, 0.5129, 0.1591], ["As", "4e", 0.4355, 0.5096, 0.5942], ["O", "4e", 0.0332, 0.6544, 0.6436], ["O", "4e", 0.1038, 0.1515, 0.5962], ["O", "4e", 0.1482, 0.5875, 0.8513], ["O", "4e", 0.188, 0.0473, 0.7655], ["O", "4e", 0.2524, 0.5653, 0.5046], ["O", "4e", 0.4206, 0.1976, 0.9209], ["O", "4e", 0.4374, 0.6168, 0.6878], ["O", "4e", 0.5004, 0.1915, 0.6013]], "relaxed_in": "r²SCAN+U (U = 3 eV on Cu)", "starting_structure": "a measured one from the Crystallography Open Database"}, "ground_state": {"method": "r²SCAN+U", "program": "dft", "energy_above_hull_meV_per_atom": 0}, "notes_on_the_results": {"notes": ["By their coarse meshes of k-points, the list's energies can be several meV off.", "The magnetic order is undecided, since the lowest states are too close to rank with confidence. One of them has opposed spins and no net moment, and the values are for another. Spins are opposed in all of the Cu1–Cu2 pairs at 3.48 Å and in all at 3.65 Å.", "This is the lowest state found from 21 collinear starts. The list's distances and energies, per Cu, are from rougher runs with fewer k-points, on the structure relaxed from parallel spins. With the full k-points, and relaxed only where that promised a gain, this state lies 9.3 meV per Cu below parallel spins. Relaxing this order promised next to no gain, so its structure is the one to which the parallel start relaxed. The list leaves out further states, from −9.3 up.", "The electrons with a U may settle in several states, and this is the lowest that a search found in this cell."]}}